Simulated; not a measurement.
{"molecule": "BH(OtBu)", "what": "The cross section and rate for the ionisation of (tert-butoxo)hydridoboron by electrons, with its polarisability, in the gas", "formula": "C4H10BO", "ligands": {"OtBu": "tert-butoxo"}, "about": "Each species is calculated as one molecule in vacuum, in its lowest form found. Molecules are chosen to fill series, and some have never been made.", "series": ["The ions of MH(OtBu), in the gas", "The ions of B(OtBu)X, in the gas", "The ions of BHX, in the gas"], "method": {"structure": "The lowest form found of the neutral, a doublet, from starts that the learned potential OrbMol-v2 proposed. It was relaxed in ωB97X-D3(BJ), in PySCF.", "cross_section": "The binary-encounter-Bethe (BEB) model of Kim and Rudd (Phys. Rev. A 50, 3954), a formula with no fitted constant, on the binding and kinetic energies of Hartree–Fock orbitals from PySCF 2.15.1. Those are in def2-TZVP. The level with the largest share (99%) of the orbital that ωB97X-D3(BJ)'s ion lacks is moved to ωB97M-V's vertical ionisation energy, as is any that lies above that, and the others keep Hartree–Fock's energies, which are often too deep. The rates depend strongly on those levels, so they're rougher than the peak. It's the total over all the ions that a collision gives, but leaves out excitation followed by autoionisation. Orbitals of like energies are listed together.", "on_G₀W₀'s_levels": "The same sum, on ωB97X-D3(BJ)'s orbitals in that basis, with their binding energies from PySCF's G₀W₀ (density-fitted, by analytic continuation), and with no level moved. Each estimates a band of the photoelectron spectrum, without spin–orbit coupling, though beyond about 20 eV a real band often breaks up into satellites. Levels that DFT puts deeper than 40 eV only keep DFT's energies, and are marked so. A level's make-up is Löwdin's, in the free atoms' orbitals. Each spin has levels of its own, which only roughly stand for the ion's multiplets.", "dipole_and_polarisability": "ωB97M-V without its VV10 term, in PySCF, with all electrons in x2c-TZVPPall and diffuse functions. The polarisability is the electronic part alone, from the dipole in small static fields."}, "checks_against_measurements": ["On 13 measured peak cross sections of main-group molecules (etchants, CO2 and halides of Si, Ga, Ge and Sn), BEB on Hartree–Fock's levels is off by a mean of 1.54 Å² (20.6%), and it misses the limits that were set beforehand (20% in values, 50% in their differences, and 85% of those with the right sign). Its mean signed error is -9.8%, and its largest is 3.71 Å². Its differences between related molecules are 38% off, and 10 of the 11 that are clearly not zero have the right sign. On those 13, BEB on G₀W₀'s levels is off by 22.7%, and misses the limits too. On 7 more (alcohols, oxides of nitrogen and C2H2), which are too few to judge, the two are off by 12.5% and 20.6%, or 16.1% and 19.5% with a rough value for SiMe4.", "The rates, and the cross sections away from the peak, aren't checked.", "On 240 measured photoelectron bands up to 20 eV, of 50 small closed-shell molecules with no metal (matched in order), G₀W₀ is off by a mean of 0.24 eV (1.6%) and at most 1.0 eV, which passes the limit of 3% that was set beforehand. On 58 measured first bands of closed shells, many with heavy atoms, G₀W₀ is off by a mean of 0.15 eV (1.3%) and at most 0.5 eV, which passes the limit of 3% that was set beforehand. Radicals' aren't checked.", "On 16 measured polarisabilities (of hydrides, halides, three metallocenes and OsO4), ωB97M-V is off by a mean of 0.31 Å³ (3.6%), which passes the limit of 6% that was set beforehand, as do its trends. It had no case like this one, so this counts as unchecked."], "vertical_ionisation_energy_eV": {"ωB97M-V": 7.33, "PBE0-D3(BJ)": 7.55, "r²SCAN-D4": 7.58, "B2GP-PLYP-D3(BJ)": 7.4, "CCSD(T)": 7.39}, "Hartree–Fock_orbitals_[binding_eV,kinetic_eV,electrons]": [[8.6, 29.5, 1, "moved to the ionisation energy"], [12.6, 43.3, 3], [13.0, 37.0, 1], [13.7, 36.7, 1], [14.1, 37.4, 3], [14.2, 29.1, 2], [14.5, 32.1, 2], [15.4, 27.5, 1], [15.5, 30.6, 2], [15.8, 31.6, 2], [16.2, 25.9, 1], [17.2, 33.4, 3], [17.6, 35.2, 1], [18.6, 40.4, 2], [21.9, 44.8, 2], [25.7, 35.0, 4], [29.4, 40.3, 2], [37.5, 70.0, 2], [207.4, 296.7, 2], [305.9, 435.9, 8], [559.7, 794.3, 2]], "BEB_cross_section_Å²": {"8 eV": 0.0969, "10 eV": 0.394, "12 eV": 0.65, "15 eV": 1.41, "20 eV": 4.21, "30 eV": 8.75, "50 eV": 12.8, "70 eV": 13.7, "100 eV": 13.5, "200 eV": 10.9, "500 eV": 6.43, "1000 eV": 3.91}, "its_peak": {"eV": 78, "Å²": 13.8}, "BEB_rate_coefficient_for_Maxwellian_electrons_m³_per_s": {"kT = 2 eV": {"value": 4.5e-16, "with_the_methods'_highest_and_lowest_ionisation_energies": [3.9e-16, 4.5e-16]}, "kT = 3 eV": {"value": 2.7e-15, "with_the_methods'_highest_and_lowest_ionisation_energies": [2.5e-15, 2.7e-15]}, "kT = 5 eV": {"value": 1.6e-14, "with_the_methods'_highest_and_lowest_ionisation_energies": [1.6e-14, 1.6e-14]}, "kT = 10 eV": {"value": 8.7e-14, "with_the_methods'_highest_and_lowest_ionisation_energies": [8.6e-14, 8.7e-14]}}, "on_G₀W₀'s_levels": {"G₀W₀_levels_[binding_eV,kinetic_eV,electrons,make-up]": [[7.7, 30.0, 1, "53% B 2p, 21% B 2s"], [11.7, 46.9, 2, "48% C 2p, 33% O 2p"], [11.9, 44.8, 1, "57% C 2p, 22% O 2p"], [12.1, 39.9, 1, "65% C 2p"], [13.0, 39.1, 1, "30% H 1s, 29% C 2p"], [13.2, 38.8, 3, "40% C 2p, 29% H 1s"], [13.5, 29.4, 2, "57% C 2p, 41% H 1s"], [13.6, 33.7, 1, "36% H 1s, 35% C 2p"], [13.8, 33.8, 1, "40% C 2p, 36% H 1s"], [14.6, 30.3, 4, "45% C 2p, 31% H 1s"], [14.9, 31.4, 1, "45% C 2p, 32% H 1s"], [15.2, 27.9, 1, "37% H 1s, 34% C 2p"], [16.0, 32.9, 4, "55% C 2p"], [17.1, 37.9, 2, "48% C 2p, 20% H 1s"], [19.9, 46.3, 2, "38% O 2p"], [22.9, 35.8, 4, "47% C 2s, 31% H 1s"], [25.7, 42.0, 2, "56% C 2s"], [31.9, 70.2, 2, "62% O 2s"], [187.0, 296.2, 2, "99% B 1s", "DFT's"], [280.0, 435.5, 8, "99% C 1s", "DFT's"], [523.6, 793.8, 2, "100% O 1s", "DFT's"]], "BEB_cross_section_Å²": {"8 eV": 0.0393, "10 eV": 0.304, "12 eV": 0.568, "15 eV": 1.73, "20 eV": 5.07, "30 eV": 10.1, "50 eV": 14.3, "70 eV": 15.3, "100 eV": 14.9, "200 eV": 11.9, "500 eV": 6.99, "1000 eV": 4.24}, "its_peak": {"eV": 76, "Å²": 15.3}, "BEB_rate_coefficient_for_Maxwellian_electrons_m³_per_s": {"kT = 2 eV": 4.2e-16, "kT = 3 eV": 2.9e-15, "kT = 5 eV": 1.9e-14, "kT = 10 eV": 1e-13}, "agreement": "Its first level, at 7.69 eV, is 5% above ωB97M-V's vertical ionisation energy. Its peak is 11% above that on Hartree–Fock's levels, and its rate at kT = 3 eV is 7% above theirs."}, "in_ωB97M-V": {"dipole_moment_D": 2.15, "mean_polarisability_Å³": 10.9}, "atoms_in_ωB97X-D3(BJ)_Å": "B 0.000 0.000 0.000; H -0.043 -0.106 1.201; C -2.349 1.472 -2.394; C -1.026 0.762 -2.122; C 0.163 1.621 -2.543; C -0.988 -0.613 -2.783; O -0.982 0.585 -0.671; H -2.472 1.651 -3.473; H -2.379 2.440 -1.871; H -3.192 0.860 -2.041; H 0.130 1.810 -3.627; H 1.109 1.111 -2.304; H 0.143 2.588 -2.019; H -1.067 -0.512 -3.876; H -0.044 -1.128 -2.545; H -1.826 -1.233 -2.428", "run_times": ["ωB97X-D3(BJ) relaxations of a neutral species, with its vibrations, and its single points in four functionals and with spin–orbit coupling, and its ions at that structure, its Hartree–Fock orbitals and its dipole in small fields, in PySCF (16 atoms): 360 s on 8 vCPUs (AMD EPYC).", "ωB97X-D3(BJ) single points of a neutral and its cation, with the neutral's Hartree–Fock orbitals and G0W0 levels, in PySCF (16 atoms): 99 s on 4 vCPUs (AMD EPYC)."]}